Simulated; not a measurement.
{"formula": "RbKPuCl6", "space_group": "Cc", "property": "electric field gradients and quadrupole couplings", "method": {"name": "r²SCAN+U (U = 1 eV on Pu)", "program": "dft", "known_error": "In our tests on 74 crystals, none a known magnet or with a U, 83 quadrupole couplings lay typically 10% from the measured ones, but small ones can be far off, and in four salts with nearly degenerate d orbitals Fe's Mössbauer splittings were mostly 1.6 to 3 times too large."}, "notes": ["The gradients are for atoms at rest. Vzz is the tensor's principal value of largest size. A coupling is the size of eQVzz/h, for the isotope's tabulated quadrupole moment Q (Stone, IAEA, INDC(NDS)-0833, 2021). A site's number counts its element's sites in the structure's order.", "Spin–orbit coupling is left out, which can move the gradients at and beside Pu. In our tests it moved some heavy elements' by next to nothing, and Bi's in Bi₂Se₃ by over half.", "The gradients are those of the magnetic state, whose order, uneven filling of the orbitals or slight distortion can give a site a gradient or an asymmetry that the structure's symmetry forbids. Where it makes a site's atoms differ, the largest is given. An NQR line leaves out the hyperfine field of that order, which would split it.", "The remaining notes are on the crystal's structure and ground state.", "r²SCAN+U can choose the wrong magnetic order, or give one to a crystal that really has none."], "caution": "Some of these results are doubtful; see the notes after them.", "values": {"sites": {"Rb": {"Vzz_1e21_V_per_m2": -1.01, "asymmetry": 0.86, "isotope": "87Rb", "quadrupole_coupling_size_MHz": 3.26, "highest_NQR_line_MHz": 1.82}, "K": {"Vzz_1e21_V_per_m2": 0.65, "asymmetry": 0.86, "isotope": "39K", "quadrupole_coupling_size_MHz": 0.954, "highest_NQR_line_MHz": 0.533}, "Pu": {"Vzz_1e21_V_per_m2": null}, "Cl1": {"Vzz_1e21_V_per_m2": 5.58, "asymmetry": 0.26, "Vzz_axis": "towards a neighbouring Pu", "isotope": "35Cl", "quadrupole_coupling_size_MHz": 11.0, "highest_NQR_line_MHz": 5.57}, "Cl2": {"Vzz_1e21_V_per_m2": 5.03, "asymmetry": 0.45, "Vzz_axis": "towards a neighbouring Pu", "isotope": "35Cl", "quadrupole_coupling_size_MHz": 9.94, "highest_NQR_line_MHz": 5.13}, "Cl3": {"Vzz_1e21_V_per_m2": 5.13, "asymmetry": 0.41, "Vzz_axis": "towards a neighbouring Pu", "isotope": "35Cl", "quadrupole_coupling_size_MHz": 10.1, "highest_NQR_line_MHz": 5.2}, "Cl4": {"Vzz_1e21_V_per_m2": 4.51, "asymmetry": 0.25, "Vzz_axis": "at 12° to its shortest bond (to Pu)", "isotope": "35Cl", "quadrupole_coupling_size_MHz": 8.92, "highest_NQR_line_MHz": 4.51}, "Cl5": {"Vzz_1e21_V_per_m2": 4.11, "asymmetry": 0.16, "Vzz_axis": "towards a neighbouring Pu", "isotope": "35Cl", "quadrupole_coupling_size_MHz": 8.12, "highest_NQR_line_MHz": 4.07}, "Cl6": {"Vzz_1e21_V_per_m2": 4.79, "asymmetry": 0.26, "Vzz_axis": "towards a neighbouring Pu", "isotope": "35Cl", "quadrupole_coupling_size_MHz": 9.47, "highest_NQR_line_MHz": 4.79}}}, "structure": {"cell": {"a": 7.4, "b": 12.985, "c": 11.573, "beta": 90.22}, "sites": [["Rb", "4a", 0, 0.0106, 0], ["K", "4a", 0.002, 0.3258, 0.26], ["Pu", "4a", 0.0019, 0.3437, 0.863], ["Cl", "4a", 0.062, 0.1685, 0.7596], ["Cl", "4a", 0.2115, 0.109, 0.2449], ["Cl", "4a", 0.2188, 0.4571, 0.7393], ["Cl", "4a", 0.2701, 0.2918, 0.9968], ["Cl", "4a", 0.2959, 0.2585, 0.5043], ["Cl", "4a", 0.4484, 0.0135, 0.9768]], "relaxed_in": "r²SCAN+U (U = 1 eV on Pu)", "starting_structure": "a calculated one from the Alexandria database"}, "ground_state": {"method": "r²SCAN+U", "program": "dft", "energy_above_hull_meV_per_atom": 5, "magnetic_order": "ferromagnetic", "kind_of_order_is_decided_in_this_method": false}, "notes_on_the_results": {"notes": ["In 10²¹ V/m², Vzz comes out as −27.6 (asymmetry 0.52) at Pu. That isn't given as a value, since the f shell may be partly filled, and this calculation can't be relied on for which of its orbitals are filled.", "By Löwdin's projections, Cl1's p orbital along the axis of Vzz holds 1.75 electrons, and the two across it 1.86 each on average; Cl2's p orbital along the axis of Vzz holds 1.76 electrons, and the two across it 1.86 each on average; Cl3's p orbital along the axis of Vzz holds 1.75 electrons, and the two across it 1.86 each on average. These counts move charge from anions to cations, so they compare only between sites with like neighbours, and to about 0.03 electron. In our tests an imbalance of under 0.2 electron followed the gradient poorly.", "Where the asymmetry is near 1, Vzz's sign and axis say little.", "The remaining notes are on the crystal's structure and ground state.", "The crystal's relaxation moved far from the starting structure.", "The crystal's relaxation began in space group P-31c with 18 atoms in the primitive cell, and didn't keep that symmetry.", "The ground state's moments on plutonium are the spins alone, without the orbital moments that spin–orbit coupling brings. The real moments on plutonium, and their order, may be quite different, or they may vanish.", "The magnetic order is undecided, since the lowest states are too close to rank with confidence. The spins lie 7.1 Å or more apart and hardly couple, so they would be paramagnetic at all but the lowest temperatures.", "The electrons with a U may settle in several states, and this is the lowest that a search found in this cell. An order of f orbitals can distort a crystal far more here than it really does."]}, "run_times": {"this_property": ["r²SCAN+U single point with electric field gradients (18 atoms, 75 k-points, spin-polarised): 85 s on 16 vCPUs (Intel Xeon).", "r²SCAN+U single point (18 atoms, 75 k-points, spin-polarised): 99 s on 16 vCPUs (Intel Xeon).", "Together these used 49 vCPU-minutes."]}}